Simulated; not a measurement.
{"formula": "Rb2TbScTe4", "space_group": "P2/m", "property": "point defect", "of": {"defect": "N on Te's site", "site": ["Te", "2m", 0.2438, 0, 0.6996]}, "method": {"name": "DD-RSH-CAM supercell at one k-point, with the atoms held where r²SCAN+rVV10 left them after a search in PBEsol, and corrected for its size", "program": "VASP 6.6.1, with our DFT code for the band gap and the permittivities, and pydefect 0.10.1 for the correction", "known_error": "Four deep acceptors' levels were 0.4 to 1.2 eV deeper than measured."}, "notes": ["Charges from +1 to −1 were calculated, in a supercell of 48 atoms whose images lie 9.8 Å apart. There, at one mean-value k-point, away from Γ, VASP relaxed eleven defect structures with PBEsol, and then, with r²SCAN+rVV10, the best at each charge that the defect held. A relaxation stops, often at its first step in the second functional, once it is predicted to gain under 4 meV more in the first or 8 meV in the second, and that gain is counted. One that runs out of steps may have up to 50 meV left. The size correction (after Kumagai and Oba) uses a static permittivity of 7.8 to 15.7 by axis. Of two sites it is on the one that is lowest at a charge of −1, by 0.05 eV in PBEsol. Its other charges were started only there, and on another site its levels may differ.", "The remaining notes are on the crystal's structure and ground state.", "Tb is calculated as trivalent, with its 4f electrons held in the core, so their moment and levels are left out. Its PAW file is pslibrary's, regenerated with an added f projector that was set by agreement with VASP.", "The gap in r²SCAN+rVV10 is typically 20 to 30% too narrow, by our tests."], "caution": "Some of these results are doubtful; see the notes after them.", "values": {"host_band_gap_eV": 2.11, "stable_charges": [1, -1], "further_charges_may_be_stable": true, "transition_levels": [{"charges": "+1/-1", "above_valence_band_eV": 0.08, "below_conduction_band_eV": 2.03}]}, "structure": {"cell": {"a": 7.626, "b": 4.399, "c": 8.792, "beta": 106.77}, "sites": [["Rb", "1a", 0, 0, 0], ["Rb", "1e", 0.5, 0.5, 0], ["Tb", "1f", 0, 0.5, 0.5], ["Sc", "1g", 0.5, 0, 0.5], ["Te", "2m", 0.2438, 0, 0.6996], ["Te", "2n", 0.2789, 0.5, 0.3059]], "relaxed_in": "r²SCAN+rVV10", "starting_structure": "a calculated one from the Alexandria database"}, "ground_state": {"method": "r²SCAN+rVV10", "program": "our DFT code", "energy_above_hull_meV_per_atom": 8, "magnetic_order_without_4f_moments": "none"}, "notes_on_the_results": {"notes": ["VASP then ran DD-RSH-CAM on three of the defect's structures and on the perfect cell, with the atoms held. Those are the states that were stable in r²SCAN or might become so, and the hybrid hasn't tested any other charge. The valence-band top is the perfect cell's highest level, moved by r²SCAN's step from its k-point to the true top, and the gap of 2.1 eV is DD-RSH-CAM's by our DFT code. Spin–orbit coupling is left out, and may narrow that gap by up to a few tenths of an eV. The 4f electrons of Tb are held in the core, so any band edge, level or trapping that they would bring is left out. DD-RSH-CAM's share of exact exchange falls from 100% at short range to 16% at long range, which is the inverse of the crystal's electronic permittivity, and is half way between at 0.4 Å.", "As the Fermi level rises through the gap, the defect's charge goes from +1 to −1. (+1/−1) lies 0.08 eV above the valence-band top and 2.03 eV below the conduction-band bottom. It takes more than one electron at once, but there the charge 0 lies 0.03 eV higher by a hydrogen-like estimate, so near that a negative U isn't shown.", "Counting from the valence-band top, the study from r²SCAN+rVV10's energies, in HSE06's gap of 1.7 eV, has (0/−1) shallow, about 0.041 eV from the valence-band top by a hydrogen-like model.", "At a charge of −1, it has 1 Sc at 2.00 Å and 2 Tb at 2.22 Å, where Te had 1 Sc at 2.98 Å, 2 Tb at 3.08 Å and 3 Rb at 3.56 to 3.64 Å (of which 3 Rb are now 4.28 to 4.41 Å away), and lies 1.0 Å off the site. At a charge of +1, it has 1 Sc at 2.02 Å, 1 Te at 2.11 Å and 1 Tb at 2.22 Å, where Te had 1 Sc at 2.98 Å, 2 Tb at 3.08 Å and 3 Rb at 3.56 to 3.64 Å (of which 3 Rb are now 4.48 to 5.62 Å away and 1 Tb is now 4.08 Å away), and lies 2.2 Å off the site.", "In DD-RSH-CAM some of the charge is in a band at a charge of 0, so that state is left out.", "These further numbers aren't settled. A state at a charge of 0 isn't counted, since some of the charge is in a band. If it is counted, then by DD-RSH-CAM's own states, at +1, 0 and −1, (0/−1) lies 0.25 eV above the valence-band top. The energy of so spread a hole depends on the cell. At its one k-point, the perfect crystal's highest filled level lies 0.15 eV below the valence-band top, and the hole gains up to 0.23 eV by exchange with itself.", "At a charge of +1 it has moved so far that it is really an interstitial beside a vacancy. Only the nearest neighbours are listed, so longer bonds may be left out.", "A charge of 0 came out stable in r²SCAN, and here its energy is only an estimate, so the level that skips it may be false.", "The level (+1/−1) lies so near the valence-band top that the charge +1 may not be stable."]}, "run_times": {"this_property": ["Our DFT code, r²SCAN DFPT permittivity and Born charges with their ground state (8 atoms, 80 k-points, 384-point k-mesh for the field's response in a reduced basis, 672-point k-mesh for the sum of the electric susceptibility): 7.1 min on 16 vCPUs (Intel Xeon).", "Our DFT code, RPA@r²SCAN dielectric matrix at one q-point with its ground state (8 atoms, 2 k-points, 1,178 empty bands, 150 eV screening cutoff): 37 s on 16 vCPUs (Intel Xeon).", "Our DFT code, DD-RSH-CAM single point (8 atoms, 48 k-points): 1.9 min on 16 vCPUs (Intel Xeon).", "Our DFT code, DD-RSH-CAM's screened stand-in single point with band energies (8 atoms, 48 k-points, bands at 1 k-point): 2.4 min on 16 vCPUs (Intel Xeon).", "Our DFT code, r²SCAN single point, 2 runs (8 atoms): 7 s (36 k-points) and 17 s (140 k-points) on 4 vCPUs (Intel Xeon).", "Our DFT code, r²SCAN single point with band energies (8 atoms, 36 k-points, bands at 96 k-points): 14 s on 16 vCPUs (Intel Xeon).", "Our DFT code, r²SCAN single point with band energies, 2 runs (8 atoms): 12 s (36 k-points, bands at 21 k-points) and 13 s (72 k-points, bands at 4 k-points) on 4 vCPUs (Intel Xeon).", "Our DFT code, HSE06 single point with band energies (8 atoms, 48 k-points, bands at 1 k-point): 1.9 min on 16 vCPUs (Intel Xeon).", "Our DFT code, r²SCAN DFPT Γ-point phonons, permittivity and Born charges with their ground state (8 atoms, 80 k-points, 384-point k-mesh for the field's response in a reduced basis, 672-point k-mesh for the sum of the electric susceptibility): 9.0 min on 16 vCPUs (Intel Xeon).", "pydefect, finite-size charge corrections, 12 runs: 2 to 3 s each on 4 vCPUs (AMD EPYC), summing to 28 s.", "Its runs, timed or not, include those on the perfect crystal, and the semilocal search for the defect's structures."]}}